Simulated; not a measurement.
{"formula": "C4H16Cl2N2O10", "space_group": "P2_1/c", "property": "relaxed structure and formation energy", "method": {"name": "r²SCAN+rVV10", "program": "dft", "known_error": "On molecular and organic crystals with hydrogen in our tests, none with a Hubbard U, it put 14 formation energies 0.1 eV per atom below their measured enthalpies, and made volumes 5% too small, on average. Its competing phases and elements may have used any of our builds. Put on one zero, their energies agreed within 0.13 meV per atom in nine of ten, but about one magnetic run in fifty ended in another state."}, "notes": ["The hull is built from a list of measured and predicted phases of these elements, in the same method. Most of those were relaxed by a learned potential and then loosely by DFT, which in a few left the potential's cell as it was.", "The formation energy leaves out zero-point energy, which matters with so much hydrogen, and in our tests those of compounds rich in N–H bonds lay 0.06 to 0.19 eV per atom below their measured enthalpies.", "The cohesive energy is relative to free atoms, and not to free molecules.", "An organic compound can lie far above the hull and still keep, since its bonds change only over high barriers.", "The groups are judged by their atoms' distances, and leave out bonds to metals.", "A label such as C1 counts that element's sites, in the structure's order.", "The formation energy is relative to graphite, H₂ molecules, O₂ molecules, N₂ molecules and Cl₂ molecules.", "Our list of phases has no other structure of this formula, so none was compared.", "In a crystal of molecules, the gap in r²SCAN+rVV10 was typically 35 to 45% narrower than by G₀W₀ in our tests."], "structure": {"cell": {"a": 6.994, "b": 6.368, "c": 14.493, "beta": 114.81}, "sites": [["C", "4e", 0.1509, 0.05, 0.4594], ["C", "4e", 0.2024, 0.602, 0.0464], ["H", "4e", 0.0635, 0.2094, 0.0301], ["H", "4e", 0.0423, 0.6844, 0.5956], ["H", "4e", 0.0803, 0.5279, 0.8858], ["H", "4e", 0.1488, 0.1123, 0.1993], ["H", "4e", 0.27, 0.5222, 0.1197], ["H", "4e", 0.2911, 0.1338, 0.4656], ["H", "4e", 0.311, 0.7221, 0.0443], ["H", "4e", 0.3471, 0.0556, 0.18], ["O", "4e", 0.0806, 0.6809, 0.261], ["O", "4e", 0.1945, 0.069, 0.1476], ["O", "4e", 0.2527, 0.5133, 0.4206], ["O", "4e", 0.3779, 0.0364, 0.7935], ["O", "4e", 0.4201, 0.7069, 0.8753], ["N", "4e", 0.0047, 0.7068, 0.0378], ["Cl", "4e", 0.2837, 0.6131, 0.3384]], "relaxed_in": "r²SCAN+rVV10", "before_relaxation": {"source": "a measured one from the Crystallography Open Database", "space_group": "P2_1/c", "cell": {"a": 7.259, "b": 6.509, "c": 14.543, "beta": 113.56}, "sites": [["C", "4e", 0.1507, 0.0607, 0.4644], ["C", "4e", 0.1979, 0.5866, 0.0501], ["H", "4e", 0.0285, 0.2234, 0.0175], ["H", "4e", 0.042, 0.7115, 0.5912], ["H", "4e", 0.1096, 0.5149, 0.9019], ["H", "4e", 0.14, 0.104, 0.1793], ["H", "4e", 0.2484, 0.5117, 0.113], ["H", "4e", 0.2697, 0.1397, 0.4728], ["H", "4e", 0.3011, 0.6821, 0.0509], ["H", "4e", 0.3143, 0.0653, 0.1676], ["O", "4e", 0.1016, 0.6622, 0.2626], ["O", "4e", 0.1911, 0.0745, 0.1441], ["O", "4e", 0.2472, 0.5298, 0.4238], ["O", "4e", 0.3781, 0.0579, 0.8065], ["O", "4e", 0.4198, 0.7291, 0.8719], ["N", "4e", 0.0133, 0.7015, 0.0392], ["Cl", "4e", 0.2874, 0.5999, 0.3411]]}}, "values": {"formation_energy_eV_per_atom": -0.408, "energy_above_hull_meV_per_atom": 584, "cohesive_energy_eV_per_atom": 3.61, "band_gap_eV": 6.51, "gap_is_direct": true, "least_direct_gap_eV": 6.51, "density_g_per_cm3": 1.83, "volume_Å3_per_atom": 8.62, "magnetic_order": "none", "covalent_groups_of_non_metals_per_formula_unit": {"C4H12N2": 1, "H2O": 2, "ClO4": 2}, "dimensions_of_bonding": 0, "is_polar": false, "nearest_neighbours_Å": {"H–O": 0.97, "H–N": 1.03, "C–H": 1.09, "O–Cl": 1.44}, "neighbours": {"C1 and C2": "2 H at 1.09 Å (109° apart), 1 N at 1.49 Å and 1 C at 1.51 Å (N–C–C 109°)", "H1 and H2": "1 N at 1.03 to 1.04 Å, facing 1 O at 1.80 to 1.91 Å (N–H···O 143 to 177°)", "H3, H5, H6 and H7": "1 C at 1.09 Å", "H4 and H8": "1 O at 0.97 Å, facing 1 O at 1.89 to 1.97 Å (O–H···O 150 to 160°)", "O1, O3, O4 and O5": "1 Cl at 1.44 to 1.46 Å", "O2": "2 H at 0.97 Å (108° apart)", "N": "2 H at 1.03 and 1.04 Å (106° apart) and 2 C at 1.49 Å (C–N–C 111°)", "Cl": "4 O (1 at 1.44, 1 at 1.45 and 2 at 1.46 Å)"}, "lowest_mixture_of_other_formulas": [{"formula": "H2O", "space_group": "R-3", "share_of_atoms": 0.353, "formation_energy_eV_per_atom": -1.067, "structure_is_from": "the Materials Project"}, {"formula": "NH4Cl", "space_group": "P-43m", "share_of_atoms": 0.353, "formation_energy_eV_per_atom": -0.706, "structure_is_from": "the Materials Project"}, {"formula": "CO2", "space_group": "Pa-3", "share_of_atoms": 0.265, "formation_energy_eV_per_atom": -1.384, "structure_is_from": "the Materials Project"}, {"formula": "C", "share_of_atoms": 0.029}], "energy_above_that_mixture_meV_per_atom": 584}, "measured": ["The calculation began from the structure of COD 2227904 (doi:10.1107/S1600536810030345).", "Measured: volume 9.26 Å³/atom (293 K, diffraction)."], "notes_on_the_results": {"notes": ["DFT reaches this structure both by itself and after a learned potential has taken the relaxation's first steps. No distortion of lower symmetry was looked for, except any that an order of spins or orbitals brings, so the crystal may be unstable against one.", "Its volume ends 7% smaller than in the measured structure from which it began. The calculation leaves out thermal and zero-point expansion.", "The strongest bonds, judged by their lengths, form separate C₄H₁₂N₂, ClO₄ and H₂O groups, and the shortest contact between those is H–O at 1.80 Å. Between atoms other than H it is O–N at 2.80 Å.", "No moments survive from a start with parallel spins.", "The band gap is direct, at Γ."]}, "run_times": {"relaxation_and_ground_state": ["The learned potential PET-MAD, first guess at the structure, which DFT may not use (68 atoms): 27 s on 4 vCPUs (Intel Xeon).", "r²SCAN+rVV10 single point, 2 runs (68 atoms, 18 k-points, spin-polarised): 10 to 16 s each on 16 vCPUs.", "r²SCAN+rVV10 relaxation, 4 runs (68 atoms): from 14 s (12 k-points, 10 steps) to 53 s (18 k-points, 14 steps) on 16 vCPUs, summing to 1.9 min.", "r²SCAN+rVV10 single point with band energies, 2 runs (68 atoms, 18 k-points): 13 s (bands at 5 k-points) and 27 s (bands at 57 k-points) on 16 vCPUs (Intel Xeon).", "Together these used 49 vCPU-minutes."]}}